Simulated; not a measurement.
{"formula": "Ca4SnS5", "space_group": "I4", "property": "elastic stiffness", "method": {"name": "r²SCAN, from the stresses under strains of about 1% with the atoms relaxed, at 0 K", "program": "dft", "known_error": "In our tests of r²SCAN on semiconductors and insulators without moments, the bulk modulus was typically 6% from the measured one (167 crystals), and the shear modulus 4%, mostly too high (57)."}, "notes": ["The constants are the independent ones, in Voigt's notation, with x along a and y in the plane of a and b.", "The first three moduli are a polycrystal's, as Hill's means of Reuss's and Voigt's bounds, and they give the sound speeds and the Debye temperature. The hydrostatic bulk modulus is a single crystal's, in the limit of zero pressure. The minimum conductivity is Cahill's estimate of what vibrations alone would carry in the same solid fully disordered, at high temperature, and isn't the crystal's.", "An elastically stable crystal can still have unstable vibrations.", "The values leave out spin–orbit coupling.", "The remaining notes are on the crystal's structure and ground state.", "The gap in r²SCAN is typically 20 to 30% too narrow, by our tests."], "structure": {"cell": {"a": 9.07, "c": 5.732}, "sites": [["Ca", "8c", 0.1027, 0.3002, 0], ["Sn", "2a", 0, 0, 0.4941], ["S", "2a", 0, 0, 0.0238], ["S", "8c", 0.1028, 0.3054, 0.4988]], "relaxed_in": "r²SCAN", "starting_structure": "a calculated one from the Alexandria database"}, "values": {"bulk_modulus_GPa": 58.3, "shear_modulus_GPa": 37.4, "young_modulus_GPa": 92.5, "poisson_ratio": 0.24, "elastically_stable": true, "elastic_constants_GPa": {"C11": 124, "C12": 32.4, "C13": 21.1, "C33": 128, "C44": 28.7, "C66": 38.7, "C16": -12.7}, "density_g_per_cm3": 3.09, "hydrostatic_bulk_modulus_GPa": 58.3, "bulk_modulus_bounds_GPa": [58.3, 58.3], "shear_modulus_bounds_GPa": [35.6, 39.3], "universal_anisotropy_index": 0.52, "bulk_over_shear_modulus": 1.56, "young_moduli_along_x_y_z_GPa": [107, 107, 122], "linear_compressibilities_along_x_y_z_per_TPa": [5.6, 5.6, 5.97], "longitudinal_sound_speed_km_per_s": 5.91, "transverse_sound_speed_km_per_s": 3.48, "mean_sound_speed_km_per_s": 3.85, "debye_temperature_K": 400, "minimum_lattice_thermal_conductivity_W_per_m_K": 0.87}, "ground_state": {"method": "r²SCAN", "program": "dft", "energy_above_hull_meV_per_atom": 32, "magnetic_order": "none"}, "run_times": {"this_property": ["r²SCAN relaxation in a fixed cell for the elastic constants, 4 runs (10 atoms, 96 k-points): from 11 s (4 steps) to 21 s (5 steps) on 16 vCPUs (AMD EPYC), summing to 58 s.", "r²SCAN relaxation in a fixed cell for the elastic constants (10 atoms, 96 k-points, 4 steps): 20 s on 4 vCPUs (AMD EPYC).", "Together these used 17 vCPU-minutes."]}}